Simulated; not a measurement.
{"formula": "SrIrZn2", "space_group": "Cmcm", "property": "Bader charges", "method": {"name": "r²SCAN, with Bader's analysis of the density", "program": "our DFT code", "known_error": "In our tests on over 100 crystals, our DFT code's and VASP's mean charges of an element differed by 0.01 e in the median, and by about 0.3 e at most, in perchlorates, where our DFT code's match a calculation with all the electrons."}, "notes": ["A Bader charge is not an oxidation state: in a salt it's usually smaller, and in an alloy it also counts how the atoms share the space.", "Our own script averages the atoms' charges, and gives any maximum of the density on a bond between two like atoms of a non-metal or metalloid to those atoms.", "Electrons between the atoms, as in an electride, count as an atom's unless the density has a maximum there.", "The values leave out spin–orbit coupling."], "structure": {"cell": {"a": 4.181, "b": 11.062, "c": 7.39}, "sites": [["Sr", "4c", 0, 0.0544, 0.25], ["Ir", "4c", 0, 0.7751, 0.25], ["Zn", "8f", 0, 0.3214, 0.0638]], "relaxed_in": "r²SCAN", "starting_structure": "a calculated one from the Alexandria database"}, "values": {"mean_charges_e": {"Sr": 1.36, "Ir": -1.45, "Zn": 0.04}, "mean_basin_volumes_Å3": {"Sr": 20.3, "Ir": 27.2, "Zn": 19.0}}, "ground_state": {"method": "r²SCAN", "program": "our DFT code", "energy_above_hull_meV_per_atom": 25, "magnetic_order": "none"}, "run_times": {"this_property": ["Our DFT code, r²SCAN single point with Bader charges (8 atoms, 540 k-points): 35 s on 4 vCPUs (AMD EPYC)."]}}